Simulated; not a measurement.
{"formula": "Rh4Si5", "space_group": "P2_1/m", "property": "dilute substitutional solute", "of": {"solute": "Ta"}, "method": {"name": "r²SCAN supercell, relaxed in a fixed cell and corrected for its strain", "program": "dft", "known_error": "In pure non-magnetic metals, plain r²SCAN missed 22 measured heats of solution by 0.13 eV on average and up to 0.5, 32 changes of volume by 0.6 Å³ and up to 3.8, with transition metals' the worst, and 18 bindings with a vacancy by 0.07 eV and up to 0.2, and all three heats at saturation were 0.3 to 0.7 eV too high; no compound was checked."}, "notes": ["One atom of Ta took the place of one of Rh or Si in a supercell of 108 atoms that repeats every 11.9 Å, and the atoms were relaxed in the fixed cell. Each of nine unlike sites was calculated.", "An element's sites are numbered in the order in which the structure lists them."], "values": {"replaces": "Rh", "site": ["Rh", "2e", 0.209, 0.25, 0.0503], "heat_of_solution_from_its_element_eV": 0.12, "chemical_potential_of_the_replaced_atom_for_that_heat_from_its_element_eV": -1.63, "heat_of_solution_at_saturation_eV": 1.33, "change_of_volume_Å3_per_solute_atom": 5.5}, "structure": {"cell": {"a": 5.941, "b": 3.528, "c": 12.334, "beta": 100.03}, "sites": [["Rh", "2e", 0.1065, 0.25, 0.2735], ["Rh", "2e", 0.209, 0.25, 0.0503], ["Rh", "2e", 0.2878, 0.25, 0.7302], ["Rh", "2e", 0.3001, 0.25, 0.5002], ["Si", "2e", 0.0236, 0.25, 0.8601], ["Si", "2e", 0.4653, 0.25, 0.2237], ["Si", "2e", 0.4877, 0.25, 0.9227], ["Si", "2e", 0.6382, 0.25, 0.6356], ["Si", "2e", 0.8943, 0.25, 0.4235]], "relaxed_in": "r²SCAN", "starting_structure": "a calculated one from the Materials Project"}, "ground_state": {"method": "r²SCAN", "program": "dft", "energy_above_hull_meV_per_atom": 0, "magnetic_order": "none"}, "notes_on_the_results": {"notes": ["Its heat of solution on Rh2 is 0.12 eV, counted from bcc Ta (space group Im-3m). That is for the growth of the host that favours the solute most, with a chemical potential, counted from the element at 0 K, of −1.63 eV for Rh, in equilibrium with solid Rh₃Si₄ from the Materials Project. The heat would be 0.46 eV on Rh3, 0.88 eV on Rh4, 0.97 eV on Rh1, 1.02 eV on Si3, 1.54 eV on Si2, 1.55 eV on Si5, 1.72 eV on Si4 and 2.09 eV on Si1, in the growth that favours each. So those differences needn't be site preferences. The Ta prefers the site of Rh2 to that of Si3 by 0.93 eV where the host is grown poorest in Rh, and the site of Rh2 to that of Si3 by 0.86 eV where it is poorest in Si. At saturation the heat on Rh2 is 1.33 eV, with chemical potentials, counted from the elements at 0 K, of −1.18 eV for Ta and −1.59 eV for Rh, in equilibrium with solid RhSi from the Materials Project and solid TaSi₂ from the Materials Project. The higher the heat at saturation, the less dissolves.", "With the Ta on Rh2, relaxing moves the nearest atoms: 7 Si by between 0.02 Å inwards and 0.11 Å outwards. The Ta ends 0.16 Å off the site, and as nearest neighbours has 7 Si at 2.46 to 2.64 Å and 1 Rh at 2.89 Å. By the cell's stress and the host's bulk modulus, each atom of Ta would swell the crystal by 5.5 Å³, or 39% of a mean atom's volume. The Ta has next to no moment.", "On Rh3 the Ta would change the volume by +5.2 Å³, and has 7 Si at 2.51 to 2.67 Å and 3 Rh at 2.69 to 2.81 Å. On Rh4 it would change the volume by +6.0 Å³, and has 6 Si at 2.54 to 2.59 Å and 4 Rh at 2.74 to 2.97 Å. On Rh1 it would change the volume by +6.3 Å³, and has 6 Si at 2.49 to 2.60 Å and 4 Rh at 2.80 to 2.96 Å. On Si3 it would change the volume by +7.0 Å³, and has 4 Rh at 2.55 to 2.62 Å and 5 Si at 2.65 to 2.86 Å.", "No site between the atoms was calculated. Each cell was relaxed again after the Ta had been pushed 0.3 Å off its place, so that no symmetry could hold it. That gained no more than 0.02 eV. A lower form may still have been missed. Zero-point motion and the entropy of vibrations are left out."]}, "run_times": {"this_property": ["Choice of a supercell: 2 s on 16 vCPUs (AMD EPYC).", "r²SCAN single point, 21 runs: from 15 s (18 atoms, 576 k-points) to 4.9 min (108 atoms, 96 k-points) on 16 vCPUs, summing to 53 min.", "r²SCAN relaxation in a fixed cell, 27 runs (108 atoms, 12 k-points): from 47 s (5 steps) to 3.0 min (7 steps) on 16 vCPUs, summing to 40 min.", "Together these used 25 vCPU-hours.", "Its runs, timed or not, include those on the perfect crystal, but not any shared ones behind its elements' energies and its competing phases."]}}